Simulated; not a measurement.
{"formula": "Y3Co2", "space_group": "Pnnm", "property": "magnetic moments under pressure", "method": {"name": "r²SCAN, from cells of slightly less and more volume with the shape and atoms relaxed, at 0 K", "program": "dft", "known_error": "In our tests of r²SCAN on three strongly magnetic metals, the net moment's fall with pressure was within 12% of the measured one in two of them, but three times too small in YFe₂, and in 29 crystals whose d ln m/d ln V was 1 or more, another meta-GGA found no magnetic order in half, and typically differed by a factor of two in the rest."}, "notes": ["The remaining notes are on the crystal's structure and ground state.", "r²SCAN puts the magnetic metals Cr, Fe and Co too low in energy beside many of their compounds, so one that has been made can seem unstable, most of all where that element is among its competing phases.", "r²SCAN can give a metal moments that are too large, or that the real one lacks, and can choose the wrong order."], "caution": "Some of these results are doubtful; see the notes after them.", "values": {"log_moment_slope_with_log_volume": 1.18, "hydrostatic_bulk_modulus_GPa": 55.3}, "structure": {"cell": {"a": 9.495, "b": 12.102, "c": 4.039}, "sites": [["Y", "4g", 0.0685, 0.1387, 0], ["Y", "4g", 0.1302, 0.6149, 0], ["Y", "4g", 0.3088, 0.8777, 0], ["Co", "4g", 0.3483, 0.2779, 0], ["Co", "4g", 0.3911, 0.4619, 0]], "relaxed_in": "r²SCAN", "starting_structure": "a measured one from the Crystallography Open Database"}, "ground_state": {"method": "r²SCAN", "program": "dft", "energy_above_hull_meV_per_atom": 51, "magnetic_order": "ferrimagnetic", "kind_of_order_is_decided_in_this_method": false}, "notes_on_the_results": {"notes": ["With 2% less and more volume (steps of 0.02 in ln V), and the shape and atoms relaxed, in the same magnetic order, the pressure changes by +1.15 and −1.06 GPa, which is a bulk modulus of 55.3 GPa. Each 1% of volume changes a by 0.45%, b by 0.32% and c by 0.22%.", "The integral of the spin density's size, which is 0.91 μB per atom, changes by −2.48% when squeezed and by +2.24% when stretched, so d ln m/d ln V is 1.18. The net moment changes by +0.015 and −0.017 μB per formula unit.", "Its elastic constants didn't settle whether the structure is mechanically stable, and these results are for it with its symmetry kept.", "The remaining notes are on the crystal's structure and ground state.", "The magnetic order is undecided, since the lowest states are too close to rank with confidence.", "In its magnetic order, a distortion shifts atoms by up to 0.04 Å, which is averaged out in the structure that is given."]}, "run_times": {"this_property": ["r²SCAN relaxation in a fixed cell, 7 runs (40 atoms, 96 k-points, spin-polarised): from 5.6 min (3 steps) to 11 min (4 steps) on 16 vCPUs (AMD EPYC), summing to 58 min."]}}